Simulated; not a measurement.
{"formula": "C9H23N3Si", "space_group": "P-1", "property": "effective masses", "method": {"name": "r²SCAN+rVV10 without spin–orbit coupling or phonons, as the bare bands' conductivity masses, averaged over each edge's carriers at 300 K", "program": "The DFT code and BoltzTraP2 26.3.1"}, "notes": ["A carrier's mass is the harmonic mean over directions.", "The distance to the next band is the least at one k-point, among the states within 0.1 eV of the edge.", "Coordinates of k are in the reciprocal axes of the conventional cell.", "The remaining notes are on the crystal's structure and ground state.", "In a crystal of molecules, the gap in r²SCAN+rVV10 was typically 35 to 45% narrower than by G₀W₀ in our tests."], "caution": "Some of these results are doubtful; see the notes after them.", "structure": {"cell": {"a": 7.64, "b": 8.607, "c": 9.741, "alpha": 98.08, "beta": 111.11, "gamma": 93.84}, "sites": [["N", "2i", 0.0852, 0.4745, 0.2283], ["N", "2i", 0.1677, 0.7035, 0.1381], ["N", "2i", 0.3997, 0.6133, 0.3445], ["H", "2i", 0.0374, 0.203, 0.0232], ["H", "2i", 0.0304, 0.3101, 0.7565], ["H", "2i", 0.0169, 0.7248, 0.71], ["H", "2i", 0.1001, 0.4262, 0.9408], ["H", "2i", 0.0582, 0.9242, 0.1552], ["H", "2i", 0.1086, 0.5497, 0.6617], ["H", "2i", 0.119, 0.0682, 0.5895], ["H", "2i", 0.1878, 0.6456, 0.8521], ["H", "2i", 0.1925, 0.9014, 0.0395], ["H", "2i", 0.2046, 0.2561, 0.5706], ["H", "2i", 0.2064, 0.6049, 0.4488], ["H", "2i", 0.2413, 0.0838, 0.4682], ["H", "2i", 0.2978, 0.4228, 0.4168], ["H", "2i", 0.2891, 0.8233, 0.3614], ["H", "2i", 0.3028, 0.1074, 0.915], ["H", "2i", 0.3803, 0.463, 0.1436], ["H", "2i", 0.3712, 0.834, 0.7109], ["H", "2i", 0.3811, 0.1244, 0.2024], ["H", "2i", 0.4132, 0.3011, 0.939], ["H", "2i", 0.3943, 0.4287, 0.7478], ["H", "2i", 0.4509, 0.8468, -0.0113], ["H", "2i", 0.4931, 0.137, 0.3975], ["H", "2i", 0.4773, 0.5906, 0.6856], ["Si", "2i", 0.4597, 0.1183, 0.7345], ["C", "2i", 0.0192, 0.6126, 0.1656], ["C", "2i", 0.0648, 0.6155, 0.7474], ["C", "2i", 0.0918, 0.8386, 0.075], ["C", "2i", 0.2367, 0.1351, 0.5759], ["C", "2i", 0.2476, 0.5262, 0.3682], ["C", "2i", 0.3346, 0.7513, 0.2789], ["C", "2i", 0.4297, 0.1762, 0.9167], ["C", "2i", 0.4803, 0.5091, 0.2578], ["C", "2i", 0.4955, 0.9044, 0.71]], "relaxed_in": "r²SCAN+rVV10", "starting_structure": "a measured one from the Crystallography Open Database"}, "values": {"electron_mass_mₑ": 1.1, "electron_masses_by_direction_mₑ": {"at 12° from [10−1]": 0.88, "at 15° from [101]": 1.2, "at 15° from the normal to the ac plane": 1.5}, "electron_density_of_states_mass_mₑ": 1.1, "effective_density_of_conduction_states_at_300_K_per_cm3": 3.1e+19, "conduction_bottom_at": "Γ", "distance_to_the_next_conduction_band_eV": 0.66, "hole_mass_mₑ": 6.5, "hole_masses_by_direction_mₑ": {"at 8° from c": 3.0, "at 8° from b": 12, "at 10° from the normal to the bc plane": 24}, "hole_density_of_states_mass_mₑ": 6.5, "effective_density_of_valence_states_at_300_K_per_cm3": 4.2e+20, "valence_top_at": "zone-boundary point k = (0.5, 0, −0.5)", "distance_to_the_next_valence_band_eV": 0.12}, "ground_state": {"method": "r²SCAN+rVV10", "program": "dft", "energy_above_hull_meV_per_atom": 179, "magnetic_order": "none"}, "notes_on_the_results": {"notes": ["The remaining notes are on the crystal's structure and ground state.", "Its volume ends 8% smaller than in the measured structure from which it began. The calculation leaves out thermal and zero-point expansion."], "on_the_method": {"known_error": "We have no test on crystals of molecules or on bands as narrow as its holes', whose masses depend strongly on the functional, and whose real carriers often hop as small polarons."}}, "run_times": {"this_property": ["r²SCAN+rVV10 single point with band energies, 5 runs (72 atoms, 18 k-points): from 16 s (bands at 58 k-points) to 3.0 min (bands at 320 k-points) on 16 vCPUs, summing to 5.8 min.", "BoltzTraP2, band interpolation and Boltzmann transport (72 atoms, 7 bands, 416 irreducible k-points): 5 s on 4 vCPUs (Intel Xeon).", "Together these used 93 vCPU-minutes."]}}